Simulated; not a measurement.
{"formula": "LaFe4Sb12", "space_group": "Im-3", "property": "the elastic constants, and the bulk, shear and Young's moduli", "method": {"name": "small strains, starting from the crystal as relaxed in optB88-vdW", "program": "VASP 6.6.1", "run_in": "optB88-vdW", "as_run": ["VASP strained the relaxed crystal, in optB88-vdW."], "in_general": "The cell is strained slightly along each independent direction, its atoms are relaxed, and the elastic constants are read from the stresses, in the ground state's own method and magnetic order. The moduli are Hill's means for a dense polycrystal at 0 K. They say how a perfect crystal gives at first, and nothing of when it yields or breaks. Our DFT code, VASP or ABINIT gives the forces and stresses, and our own scripts fit the constants to them. Outside our DFT code they also relax the atoms, and they correct VASP's stress for its cutoff."}, "notes": ["VASP strained the relaxed crystal, in optB88-vdW."], "structure": {"cell": {"a": 9.207}, "sites": [["La", "2a", 0, 0, 0], ["Fe", "8c", 0.25, 0.25, 0.25], ["Sb", "24g", 0, 0.1623, 0.335]], "relaxed_in": "optB88-vdW", "starting_structure": "a calculated one from the Materials Project"}, "values": {"bulk_modulus_in_GPa": 86, "shear_modulus_in_GPa": 56, "Young's_modulus_in_GPa": 138}, "notes_on_the_results": {"notes": ["Elastic constants in GPa (atoms relaxed under strains of about 2%): C₁₁ = 188, C₁₂ = 34.9, C₄₄ = 45.8.", "A polycrystal, by Hill's mean: bulk modulus 85.8 GPa, shear modulus 56.3 GPa, Young's modulus 138 GPa, Poisson's ratio 0.23."]}, "run_times": {"this_calculation": ["The learned potential PET-OMat, finite-difference Hessian to precondition DFT's relaxation, 3 runs (17 atoms): 10 to 11 s each on 4 vCPUs (AMD EPYC), summing to 32 s.", "VASP, optB88-vdW relaxation in a fixed cell for the elastic constants, 3 runs (17 atoms, 8×8×8 k-mesh, spin-polarised): from 32 min (2 steps) to 5.4 h (5 steps) on 32 vCPUs, summing to 9.0 h.", "Together these used 289 vCPU-hours."]}}